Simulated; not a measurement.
{"title": "The residual resistivity of TiAl (L10) with Al on sites of Ti, 5.9 for each 100 of all its sites, which is 12% of its Ti sites", "composition, at.%": {"Ti": 44.1, "Al": 55.9}, "the perfect crystal": "TiAl (L10), P4/mmm (123)", "series": ["The residual resistivity of TiAl (L10) with Al on sites of Ti", "The residual resistivity of TiAl (L10) with defects, about 6 for each 100 of all the crystal's sites", "The residual resistivity of aluminides with Al on sites of the other element, about 6 for each 100 of all the crystal's sites"], "method": "The Kubo–Greenwood formula, summed by our own script on the levels and velocities of plane-wave PAW DFT in VASP 6.6.1, in r²SCAN, PBEsol and LDA, all on structures that PBEsol relaxed at 400 eV on 2×2×2 k-points. Each method has one self-consistent run on each cell, on 8 other inequivalent k-points, at 400 eV, with a Gaussian smearing of 0.1 eV and the PBE PAW datasets Al and Ti_pv. The runs have no spin, and no moments were tried. A periodic cell conducts perfectly by itself, so each one's conductivity, as a mean over directions, was summed with an added scattering rate η of 0.1 to 0.5 eV (a Lorentzian's half width), and fitted to 1/(ρ + aη) + cη. The result is the cells' mean ρ, and the extrapolation is our own. The atoms are at rest, so it leaves out phonons, as well as grain boundaries, surfaces, spin–orbit coupling and localisation beyond the cell.", "structures found by": "Three supercells of different shapes each had 102 Ti and 102 Al sites. In each, 12 random Ti atoms were replaced by Al. Each cell was shaken and relaxed on the learned potential PET-MAD, and PBEsol then relaxed its atoms and its cell. The disorder is frozen in, and wasn't annealed. We didn't calculate whether the crystal would hold so much, or would hold it in this form, so a real film may instead have other defects, clusters or a second phase.", "our tests": "We compared about 680 of our results with about 3 defects for each 100 sites, in PBEsol, with the dilute limit by another method and program, which they needn't match exactly. In hosts with ample carriers, about 530 defects with no spin gave a median of 0.99 times that limit, with four fifths between 0.78 and 1.22 times, and all between 0.3 and 2.5. Another 70 weak scatterers, whose limit is under 5 µΩ·cm, gave 0.8 to 2.3 times, and 34 that were run with spin 0.2 to 1.9. In semimetals and other hosts with few carriers, 46 gave 0.1 to 3.3 times. That leaves out the cases that we call unresolved and ten whose guests lay in another place, and no larger amount was compared. The functionals share these errors, so their spread is no bound on them.", "lab check": "This method narrowly passed its lab check on crystals. r²SCAN (or PBEsol, for three with moments) was off by a factor of 1.32 on average, where our limit for passing is 1.35, against the measured residual resistivities of 21 crystals with 2 to 26% of vacancies or solutes. It gave 0.6 to 1.3 times the measured value, but 3.5 times for one nitride whose perfect crystal is unstable. It put in the right order all ten pairs that differ only in amount, and whose measured values differ by over 20%. None had interstitials or exchanged atoms, and none was of NiAl, TiN, Ru, Mo, Rh or Ir.", "doubts": ["These cells have no spin, though r²SCAN gives their host or guest moments in some of our other runs. So r²SCAN's value may not be for its own lowest state."], "results": {"r²SCAN": {"the residual resistivity, in µΩ·cm": 69.8, "the same from each cell alone, µΩ·cm": [72.0, 66.5, 71.0], "the same from η of 0.2 to 0.6 eV, µΩ·cm": 74.4, "the same for the perfect crystal, which should give zero, µΩ·cm": 2.1, "states at the Fermi level, per eV and atom": 0.64, "the perfect crystal's states there": 0.75}, "PBEsol": {"the residual resistivity, in µΩ·cm": 71.9, "the same from each cell alone, µΩ·cm": [73.4, 69.6, 72.5], "the same from η of 0.2 to 0.6 eV, µΩ·cm": 76.7, "the same for the perfect crystal, which should give zero, µΩ·cm": 2.7, "states at the Fermi level, per eV and atom": 0.72, "the perfect crystal's states there": 0.89}, "LDA": {"the residual resistivity, in µΩ·cm": 72.4, "the same from each cell alone, µΩ·cm": [73.8, 70.5, 72.9], "the same from η of 0.2 to 0.6 eV, µΩ·cm": 77.2, "the same for the perfect crystal, which should give zero, µΩ·cm": 2.8, "states at the Fermi level, per eV and atom": 0.72, "the perfect crystal's states there": 0.91}}, "the methods' range, as % of their mean": 4, "the resistivity over the number of defects for each 100 of all the sites, µΩ·cm": {"r²SCAN": 12, "PBEsol": 12, "LDA": 12}, "the relaxed cells, in PBEsol": {"density, g/cm³": 3.81, "the perfect crystal's density, g/cm³": 3.94, "swelling over the perfect crystal with as many sites, % by volume (unsure by 0.5 points or more)": 0.0, "the largest principal strain of any cell against the perfect crystal, at equal volumes, % (unsure by up to 2 points)": 0.4, "rms move of the atoms from their sites, Å": 0.05, "shortest and typical distance from an atom of the first element to the nearest of the second, Å": {"Ti–Ti": [2.74, 2.78], "Ti–Al": [2.68, 2.76], "Al–Al": [2.71, 2.77]}}, "the first cell": {"vectors, Å": [[-0.019, 11.171, -8.091], [-13.962, -2.771, -4.047], [-5.599, 8.389, 12.139]], "atoms, Å": [["Al", -16.77, 2.84, 4.05], ["Al", -16.78, 5.59, -0.02], ["Al", -15.34, 6.99, 6.07], ["Al", -16.78, 5.62, 4.06], ["Al", -16.8, 16.78, 0.0], ["Al", -16.79, 8.42, -0.03], ["Al", -16.77, 8.41, 4.05], ["Al", -16.79, 11.2, -4.05], ["Al", -16.77, 11.18, 0.0], ["Al", -16.76, 11.18, 4.03], ["Al", -16.79, 14.0, -0.02], ["Al", -13.96, 0.02, -4.08], ["Al", -13.96, 11.18, -8.08], ["Al", -13.97, 2.8, -4.04], ["Al", -13.98, 2.81, 0.01], ["Al", -13.97, 2.85, 4.07], ["Al", -13.97, 5.59, -8.11], ["Al", -13.98, 5.61, -4.03], ["Al", -14.0, 5.6, 0.01], ["Al", -12.56, 7.04, 6.07], ["Al", -14.0, 5.62, 4.01], ["Al", -13.97, 5.63, 8.12], ["Al", -13.95, 8.41, -8.07], ["Al", -13.97, 8.39, -4.06], ["Al", -14.0, 8.4, -0.01], ["Al", -12.57, 9.81, 6.07], ["Al", -13.99, 8.41, 3.97], ["Al", -13.95, 8.41, 8.16], ["Al", -13.96, 11.19, -4.04], ["Al", -13.99, 11.22, -0.01], ["Al", -13.98, 11.2, 4.05], ["Al", -13.98, 14.0, -0.01], ["Al", -13.98, 13.98, 4.05], ["Al", -11.15, 0.05, -4.04], ["Al", -11.18, 0.02, -0.01], ["Al", -11.16, 2.8, -4.05], ["Al", -11.17, 2.79, 0.01], ["Al", -11.19, 13.98, -4.04], ["Al", -9.82, 6.98, -6.07], ["Al", -11.19, 5.6, -8.14], ["Al", -11.19, 5.59, -4.0], ["Al", -11.18, 5.6, 0.02], ["Al", -11.18, 5.61, 4.04], ["Al", -11.18, 16.78, 0.01], ["Al", -9.78, 9.77, -6.06], ["Al", -11.19, 8.39, -8.12], ["Al", -11.2, 8.38, -4.01], ["Al", -11.19, 8.39, 0.01], ["Al", -11.18, 8.41, 4.02], ["Al", -11.16, 8.41, 8.13], ["Al", -11.19, 11.19, -4.01], ["Al", -11.18, 11.2, -0.01], ["Al", -9.82, 12.58, 6.08], ["Al", -11.18, 11.2, 3.99], ["Al", -11.19, 13.99, -0.01], ["Al", -11.21, 13.98, 4.05], ["Al", -8.37, 0.01, -0.01], ["Al", -8.39, 2.81, -4.05], ["Al", -8.39, 2.82, 0.01], ["Al", -8.38, 2.82, 4.03], ["Al", -8.39, 5.59, -4.04], ["Al", -8.39, 5.58, 0.0], ["Al", -7.01, 6.99, 6.06], ["Al", -8.4, 5.6, 4.04], ["Al", -7.03, 18.13, 2.02], ["Al", -8.45, 16.73, -0.01], ["Al", -8.4, 8.38, -8.12], ["Al", -8.39, 8.39, -4.0], ["Al", -8.4, 8.41, 0.01], ["Al", -8.41, 8.42, 4.04], ["Al", -8.43, 8.43, 8.07], ["Al", -6.99, 12.62, -2.02], ["Al", -8.38, 11.19, -4.04], ["Al", -7.0, 12.6, 2.01], ["Al", -8.41, 11.16, 0.0], ["Al", -8.4, 11.19, 4.06], ["Al", -8.39, 11.16, 8.1], ["Al", -8.43, 14.03, -0.01], ["Al", -8.41, 13.97, 4.05], ["Al", -8.41, 16.74, 4.07], ["Al", -5.58, 11.18, -8.08], ["Al", -5.59, 2.8, -4.0], ["Al", -5.58, 2.82, 0.01], ["Al", -5.58, 2.83, 4.04], ["Al", -5.63, 5.6, -4.03], ["Al", -5.6, 5.61, 0.0], ["Al", -5.59, 5.6, 4.04], ["Al", -5.58, 16.73, -0.02], ["Al", -5.62, 8.38, -8.06], ["Al", -5.62, 8.39, -4.05], ["Al", -5.6, 8.39, -0.01], ["Al", -4.22, 9.78, 6.06], ["Al", -5.62, 8.39, 3.98], ["Al", -5.58, 8.41, 8.12], ["Al", -5.6, 11.18, -4.07], ["Al", -5.58, 11.16, -0.01], ["Al", -5.63, 11.18, 4.06], ["Al", -5.61, 11.18, 8.12], ["Al", -5.57, 14.01, 0.0], ["Al", -5.63, 13.96, 4.07], ["Al", -5.62, 16.75, 4.05], ["Al", -2.81, 11.17, -8.07], ["Al", -2.78, 2.77, -0.01], ["Al", -2.81, 13.97, -4.04], ["Al", -2.8, 5.59, -4.02], ["Al", -2.79, 5.59, -0.01], ["Al", -2.8, 5.6, 4.05], ["Al", -2.8, 8.37, -4.05], ["Al", -2.79, 8.37, -0.02], ["Al", -2.81, 11.18, -4.04], ["Al", -2.81, 11.18, -0.01], ["Al", -13.97, 8.39, -12.13], ["Al", -12.56, 4.21, -6.08], ["Al", -5.62, 13.96, 8.06], ["Ti", -15.41, 4.26, 6.09], ["Ti", -15.46, 7.0, 1.96], ["Ti", -9.77, 9.77, -10.1], ["Ti", -15.36, 9.82, 2.02], ["Ti", -15.28, 9.73, 6.07], ["Ti", -15.35, 12.6, -2.03], ["Ti", -15.38, 12.64, 2.06], ["Ti", -9.85, 4.25, -6.07], ["Ti", -15.41, 15.41, 1.95], ["Ti", -12.58, 1.45, -2.05], ["Ti", -12.59, 12.61, -6.04], ["Ti", -12.59, 4.2, -1.94], ["Ti", -12.58, 4.23, 2.02], ["Ti", -12.59, 4.31, 6.08], ["Ti", -12.55, 6.92, -6.08], ["Ti", -12.59, 6.97, -2.03], ["Ti", -12.61, 7.02, 2.01], ["Ti", -6.99, 9.81, -10.08], ["Ti", -12.52, 9.8, -6.06], ["Ti", -12.6, 9.8, -2.01], ["Ti", -12.59, 9.79, 1.94], ["Ti", -6.97, 1.42, -1.94], ["Ti", -12.58, 12.63, -2.02], ["Ti", -12.55, 12.57, 2.05], ["Ti", -12.52, 12.54, 6.07], ["Ti", -12.62, 15.39, 2.01], ["Ti", -7.09, 7.0, -6.06], ["Ti", -9.77, 1.38, -2.01], ["Ti", -9.78, 12.51, -6.06], ["Ti", -9.8, 4.23, -2.04], ["Ti", -9.78, 4.18, 2.01], ["Ti", -9.85, 15.34, -2.06], ["Ti", -9.8, 7.0, -1.96], ["Ti", -9.8, 6.98, 2.05], ["Ti", -9.76, 6.99, 6.08], ["Ti", -9.72, 6.99, 10.1], ["Ti", -9.81, 9.75, -1.98], ["Ti", -9.82, 9.81, 2.03], ["Ti", -9.85, 9.89, 6.08], ["Ti", -4.2, 1.45, -2.05], ["Ti", -9.7, 12.55, -2.0], ["Ti", -9.7, 12.59, 1.93], ["Ti", -9.86, 15.35, 2.08], ["Ti", -4.24, 6.91, -6.04], ["Ti", -6.97, 1.45, 1.95], ["Ti", -6.98, 4.18, -2.07], ["Ti", -6.98, 4.22, 2.06], ["Ti", -7.0, 15.39, -1.99], ["Ti", -7.01, 7.0, -2.0], ["Ti", -7.01, 7.0, 1.95], ["Ti", -7.04, 9.83, -6.06], ["Ti", -7.0, 9.89, -2.01], ["Ti", -6.98, 9.86, 2.01], ["Ti", -6.93, 9.71, 6.07], ["Ti", -6.97, 9.68, 10.09], ["Ti", -7.11, 12.57, 6.12], ["Ti", -1.45, 4.16, -2.06], ["Ti", -7.01, 15.37, 1.98], ["Ti", -6.98, 15.39, 6.06], ["Ti", -1.42, 9.79, -6.01], ["Ti", -4.2, 12.58, -6.04], ["Ti", -4.21, 4.22, -1.93], ["Ti", -4.17, 4.21, 1.99], ["Ti", -4.13, 4.21, 6.06], ["Ti", -4.19, 6.96, -2.07], ["Ti", -4.21, 6.99, 2.06], ["Ti", -4.29, 7.05, 6.07], ["Ti", -18.27, 4.22, 6.03], ["Ti", -4.19, 9.76, -6.09], ["Ti", -4.19, 9.75, -2.02], ["Ti", -4.18, 9.76, 1.95], ["Ti", -18.08, 7.04, 6.13], ["Ti", -4.28, 12.57, -2.02], ["Ti", -4.3, 12.55, 2.02], ["Ti", -18.21, 9.74, 2.01], ["Ti", -12.57, 1.5, -6.09], ["Ti", -4.16, 15.36, 2.05], ["Ti", -18.16, 12.57, 1.96], ["Ti", -12.61, 6.97, -10.1], ["Ti", -1.4, 12.56, -6.08], ["Ti", -15.36, 1.39, -2.01], ["Ti", -15.34, 1.43, 2.03], ["Ti", -1.32, 6.98, -2.01], ["Ti", -15.36, 4.19, -2.06], ["Ti", -15.39, 4.2, 2.03], ["Ti", -15.37, 7.01, -6.1], ["Ti", -15.38, 7.01, -1.98], ["Ti", -15.38, 9.81, -6.05], ["Ti", -15.4, 9.82, -2.05], ["Ti", -12.53, -1.36, -2.06]]}, "run_times": ["relaxations with the learned potential PET-MAD, and not DFT, 4 runs (204 atoms): 44 to 51 s each on 4 vCPUs (AMD EPYC).", "PBEsol relaxation, in VASP, 4 runs (204 atoms): 666 to 3,488 s each on 32 vCPUs (AMD EPYC).", "r²SCAN single point with optical matrix elements, in VASP, 6 runs (204 atoms): 2,207 to 4,322 s each on 32 vCPUs (AMD EPYC, Intel Xeon).", "PBEsol single point with optical matrix elements, in VASP, 6 runs (204 atoms): 1,374 to 2,397 s each on 32 vCPUs (AMD EPYC, Intel Xeon).", "LDA single point with optical matrix elements, in VASP, 6 runs (204 atoms): 1,421 to 3,550 s each on 32 vCPUs (AMD EPYC, Intel Xeon)."]}